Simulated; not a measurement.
{"formula": "HfPd", "space_group": "Pm-3m", "property": "phonon-limited electrical resistivity", "method": {"name": "An attempt at harmonic phonons and their coupling to the electrons by linear response in PBEsol, with spin–orbit coupling", "program": "dft", "known_error": "In our tests on 16 heavy metals it gave 0.6 to 1.3 times the measured resistivities, and typically 0.85 times."}, "notes": ["The second relaxation has no spin–orbit coupling.", "It's in PBEsol since we don't run r²SCAN's linear response with spin–orbit coupling."], "values": {"resistivity_300K_microohm_cm": null}, "structure": {"cell": {"a": 3.309}, "sites": [["Hf", "1a", 0, 0, 0], ["Pd", "1b", 0.5, 0.5, 0.5]], "relaxed_in": "r²SCAN", "starting_structure": "a calculated one from the Open Quantum Materials Database"}, "ground_state": {"method": "r²SCAN", "program": "dft", "energy_above_hull_meV_per_atom": 87, "magnetic_order": "none"}, "notes_on_the_results": {"notes": ["No value is given. In PBEsol it has an imaginary harmonic phonon, of 5.5i meV at q = (0.33, 0.33, 0) in the reciprocal axes of the cell that is given. The crystal may distort, or be held by its atoms' own motion, or the functional may be wrong. In that phonon, Pd has 82% of the atoms' mean square displacement and Hf 18%. Of the mean square motion between Pd and its nearest neighbours (Hf), 10% is along the bonds and the rest across them. For the linear response, the crystal was first relaxed again in PBEsol, where its volume is 2.1% smaller.", "The remaining notes are on the crystal's structure and ground state.", "The crystal lies 87 meV per atom above another structure of this formula, one built by analogy in space group Cmcm."]}, "run_times": {"this_property": ["PBEsol single point (2 atoms, 256 k-points): 2 s on 4 vCPUs (AMD EPYC).", "PBEsol relaxation, 2 runs (2 atoms): 9 s (2,916 k-points, 5 steps) and 9 s (5,488 k-points, 2 steps) on 4 vCPUs (Intel Xeon).", "PBEsol+SOC DFPT electron–phonon coupling with its ground state, Boltzmann resistivity and Eliashberg equations, stopped early after an imaginary phonon (2 atoms, 1,458 k-points, 54-point q-mesh): 1.8 min on 60 vCPUs (Intel Xeon).", "Together these used 1.9 vCPU-hours."]}}